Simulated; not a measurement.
{"formula": "C11H16Cl3N3OV", "space_group": "P2_1", "property": "band gap", "method": {"name": "HSE06, without phonons or spin–orbit coupling", "program": "dft", "known_error": "In our tests on seven magnetic oxides of Ti or V, HSE06's gap was 0.9 to 2.2 eV wider than the measured one."}, "notes": ["The least direct gap is taken within one spin.", "HSE06's band edges were sought on its k-mesh, at points where the ground state's bands lie at or near their edges, and where its own levels pointed to a narrower gap. So a place that symmetry doesn't fix is usually taken from those bands, and is only rough.", "Excitations within a partly filled d shell can absorb light far below this gap.", "Coordinates of k are in the reciprocal axes of the conventional cell.", "The remaining notes are on the crystal's structure and ground state.", "r²SCAN+rVV10 can choose the wrong magnetic order, or give one to a crystal that really has none."], "caution": "The crystal's structure or ground state is in some doubt; see the notes after the results.", "structure": {"cell": {"a": 8.463, "b": 7.62, "c": 11.69, "beta": 102.14}, "sites": [["N", "2a", 0.0487, 0, 0.3898], ["N", "2a", 0.0411, 0.4285, 0.3162], ["N", "2a", 0.1871, 0.0599, 0.8892], ["H", "2a", 0.0157, 0.3904, 0.5956], ["H", "2a", -0.0058, 0.7944, 0.207], ["H", "2a", 0.0359, 0.588, 0.6539], ["H", "2a", 0.1031, 0.0528, 0.4701], ["H", "2a", 0.125, 0.2186, 0.1248], ["H", "2a", 0.138, 0.3954, 0.0272], ["H", "2a", 0.1842, 0.7239, 0.0759], ["H", "2a", 0.3189, 0.2961, 0.1064], ["H", "2a", 0.3592, 0.1042, 0.4232], ["H", "2a", 0.3746, 0.6214, 0.382], ["H", "2a", 0.3883, 0.435, 0.4753], ["H", "2a", 0.4151, 0.4118, 0.3284], ["H", "2a", 0.3835, 0.3337, 0.8529], ["H", "2a", 0.463, 0.7139, 0.0504], ["H", "2a", 0.4513, 0.5352, 0.7063], ["H", "2a", 0.5133, 0.4404, 0.9696], ["V", "2a", 0.2435, 0.914, 0.751], ["C", "2a", 0.1155, 0.8472, 0.2235], ["C", "2a", 0.1659, 0.9554, 0.3191], ["C", "2a", 0.178, 0.4523, 0.3474], ["C", "2a", 0.1892, 0.1509, 0.9681], ["C", "2a", 0.1931, 0.2718, 0.0629], ["C", "2a", 0.2223, 0.8074, 0.152], ["C", "2a", 0.321, 0.0234, 0.346], ["C", "2a", 0.349, 0.4812, 0.3854], ["C", "2a", 0.3789, 0.8758, 0.1753], ["C", "2a", 0.4269, 0.9829, 0.2735], ["C", "2a", 0.4929, 0.8378, 0.0966], ["O", "2a", 0.4319, 0.9216, 0.8027], ["Cl", "2a", 0.1778, 0.6581, 0.8442], ["Cl", "2a", 0.2223, 0.1818, 0.6348], ["Cl", "2a", 0.2404, 0.7508, 0.5799]], "relaxed_in": "r²SCAN+rVV10", "starting_structure": "a measured one from the Crystallography Open Database"}, "values": {"band_gap_eV": 4.14, "gap_type": "indirect, but nearly direct", "valence_top_at": "zone-boundary point k = (0.5, 0.5, 0)", "conduction_bottom_at": "zone-boundary point k = (0.5, 0, 0)", "least_direct_gap_eV": 4.17, "least_direct_gap_at": "near k = (0.5, 0.33, 0)", "sizes_of_the_largest_moments_within_atomic_spheres_μB": {"V": 0.7, "O": 0.12}}, "ground_state": {"method": "r²SCAN+rVV10", "program": "dft", "energy_above_hull_meV_per_atom": 194, "band_gap_eV": 2.18, "magnetic_order": "ferromagnetic", "kind_of_order_is_decided_in_this_method": false}, "notes_on_the_results": {"notes": ["Both edges belong to the majority spin.", "The remaining notes are on the crystal's structure and ground state.", "Its volume ends 6% smaller than in the measured structure from which it began. The calculation leaves out thermal and zero-point expansion.", "The magnetic order is undecided, since the lowest states are too close to rank with confidence. The spins lie 7.5 Å or more apart and hardly couple, so they would be paramagnetic at all but the lowest temperatures."]}, "run_times": {"this_property": ["HSE06 single point with band energies (70 atoms, 12 k-points, bands at 8 k-points, spin-polarised): 2.2 min on 32 vCPUs (Intel Xeon)."]}}